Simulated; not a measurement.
{"formula": "NbO2", "space_group": "I4_1/a", "property": "the electronic and static permittivities, Born charges and optical vibrations at Γ", "method": {"name": "the dielectric response, starting from the crystal as relaxed in r²SCAN", "program": "our DFT code", "run_in": "r²SCAN", "as_run": ["Our DFT code calculated the response to a field and the vibrations at Γ by perturbation theory in r²SCAN, for the relaxed crystal."], "by_quantity": ["birefringence: r²SCAN, of the electrons alone, at long wavelengths; in size", "refractive index: r²SCAN, of the electrons alone, at long wavelengths"], "in_general": "Perturbation theory gives the electronic permittivity and, except in most magnets, the Born charges. Where it can't take the ground state's functional, another stands in. Harmonic vibrations give the ions' part. Against measurements, r²SCAN's electronic permittivity was typically 5% off (HSE06's 2%), at worst 31% high or 66% low, and the top frequency 3%. Across 120 crystals, r²SCAN's static permittivity was typically 4% off below 20, and 21% above. Our DFT code gives the electrons' response and force constants. A repeat uses VASP. Our own scripts take slopes where runs give only forces or Berry phases, impose symmetry and sum rules, find the modes, and apply Gonze and Lee's formulas.", "caveats": ["In our tests r²SCAN's ε∞ was 7% above measurement in GaAs, but 29% in Cu₂O, whose band edge has d states."]}, "notes": ["Our DFT code calculated the response to a field and the vibrations at Γ by perturbation theory in r²SCAN, for the relaxed crystal."], "caution": "Some of these results are doubtful; see the notes after them.", "structure": {"origin_choice": 2, "cell": {"a": 13.728, "c": 5.99}, "sites": [["Nb", "16f", 0.114, 0.1244, 0.4737], ["Nb", "16f", 0.1251, 0.3845, 0.2205], ["O", "16f", 0.0127, 0.3743, -0.0101], ["O", "16f", 0.0258, 0.3757, 0.5032], ["O", "16f", 0.125, 0.0238, 0.7486], ["O", "16f", 0.125, 0.0129, 0.2573]], "relaxed_in": "r²SCAN", "starting_structure": "a measured one from the Crystallography Open Database"}, "values": {"electronic_permittivity": 9.73, "static_permittivity": 30.9, "refractive_index": 3.119, "birefringence": 0.035, "lowest_optical_vibration_at_Γ_in_cm⁻¹": 72, "highest_vibration_at_Γ_without_the_longitudinal_shift_in_cm⁻¹": 777, "highest_vibration_at_Γ_with_the_longitudinal_shift_in_cm⁻¹": 777}, "notes_on_the_results": {"notes": ["Electronic permittivity ε∞, with the ions held: 9.80 in the plane of a and b and 9.58 along c, with a mean of 9.73. Well below the gap and above the vibrations, the mean gives a refractive index of 3.119, and the birefringence is 0.035, with the lower index for a field along c. In r²SCAN, whose gaps are usually too narrow, the least direct gap is only 0.80 eV, so the index and the figures that follow from it may be too large. In our tests r²SCAN's ε∞ was 7% above measurement in GaAs, but 29% in Cu₂O, whose band edge has d states.", "Born charges in e, as means over directions: Nb1 +5.65 (principal values +4.09, +5.02 and +7.85), Nb2 +4.58 (principal values +2.76, +3.12 and +7.84), O1 −2.10 (principal values −4.42, −1.39 and −0.49), O2 −2.91 (principal values −4.47, −3.11 and −1.16), O3 −2.99 (principal values −4.78, −3.02 and −1.18), O4 −2.22 (principal values −4.65, −1.38 and −0.64).", "Static permittivity, with the ions free and the cell held: 35.5 in the plane of a and b and 21.6 along c, with a mean of 30.9. Of the 21.2 that the ions add to the mean, 5.35 comes from the vibration at 146 cm⁻¹ (kinetic energy 68% Nb and 32% O), 4.56 from that at 222 cm⁻¹ (80% O and 20% Nb) and 2.87 from that at 563 cm⁻¹ (93% O). The lowest vibration that adds 0.1 or more is at 99 cm⁻¹ (87% Nb and 13% O), and adds 0.28. The polar vibrations' mean frequency, weighted by what each adds and taken over inverse squares, is 207 cm⁻¹.", "Optical vibrations at Γ, without the longitudinal shift, run from 72 to 777 cm⁻¹, and number 141. The lowest one's kinetic energy is 88% Nb and 12% O, and the highest one's 99% O. With the field that a long polar wave brings, the polar vibrations reach 767 cm⁻¹ at most, so the highest frequency is still the 777 of one that isn't polar."], "on_the_method": {"caveats": ["In r²SCAN, whose gaps are usually too narrow, the least direct gap is only 0.80 eV, so the index and the figures that follow from it may be too large."]}}, "run_times": {"this_calculation": ["Our DFT code, r²SCAN DFPT Γ-point phonons, permittivity and Born charges with their ground state (48 atoms, 81 k-points, 160-point k-mesh for the field's response in a reduced basis): 61 min on 32 vCPUs (AMD EPYC)."]}}